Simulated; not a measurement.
{"formula": "Hg4TeSe2S", "space_group": "I-42m", "property": "surface energy and work function", "of": {"face": "(0 0 1)", "terminations": ["half a plane of Hg, with 2 Se at 1.53 Å beneath it as cut", "half a plane of Hg, with TeS at 1.55 Å beneath it as cut"]}, "method": {"name": "r²SCAN+rVV10 on a slab", "program": "dft", "known_error": "In our r²SCAN tests, work functions were 0.2 eV too low on average and up to 0.7 (37 faces of 16 crystals), and five elements' mean surface energies within 21% of measurement; compounds' are untested."}, "notes": ["The surface stress is rough: in our test on one face of a metal, it went from 0.8 to 1.9 N/m with the mesh and the thickness.", "The cut leaves half of one plane on each side, and a face that ends in a whole plane can have very different values.", "The cut breaks 5.2 Hg–Se (2.67 Å), 2.6 Hg–S (2.56 Å) and 2.6 Hg–Te (2.80 Å) bonds per nm², for the two new faces together.", "The slab's two sides differ, so its energy and stress are their means, and any pair of numbers is in the order of the terminations.", "The slab is bare and stoichiometric. A learned potential (PET-OMat) chose its cut and starting positions, from which r²SCAN+rVV10 relaxed it, with its middle held. A reconstruction may have been missed, and no other thickness was tried.", "The values leave out spin–orbit coupling."], "caution": "Some of these results are doubtful; see the notes after them.", "structure": {"cell": {"a": 6.181, "c": 12.323}, "sites": [["Hg", "8i", 0.2331, 0.2331, 0.374], ["Te", "2a", 0, 0, 0], ["Se", "4d", 0, 0.5, 0.25], ["S", "2b", 0, 0, 0.5]], "relaxed_in": "r²SCAN+rVV10", "starting_structure": "a calculated one from the Alexandria database", "slab": {"atoms": 24, "thickness_A": 18.5, "surface_cell": {"a": 6.18, "b": 6.18, "gamma": 90.0}}}, "values": {"mean_surface_energy_J_per_m2": 0.25, "work_function_eV": null, "mean_tensile_surface_stress_averaged_over_directions_N_per_m": 0.3, "outer_atoms_move_out_from_slab_middle_A": [{"Hg": -1.28}, {"Hg": -1.32}]}, "ground_state": {"method": "r²SCAN+rVV10", "program": "dft", "energy_above_hull_meV_per_atom": 30, "magnetic_order": "none"}, "notes_on_the_results": {"notes": ["The crystal has next to no gap, but the slab has one of 0.49 eV, and its Fermi level is taken at the middle of that. So its levels are unreliable, and aren't given as values.", "Relaxing moves Hg atoms by up to 1.3 Å, so the values are of a face that has rearranged, and may no longer end as it was cut.", "The atoms of so soft a crystal can stay where the learned potential left them, with forces under the limit, so the outer atoms' moves are unsure.", "The remaining notes are on the crystal's structure and ground state.", "The ground state's bands, in r²SCAN+rVV10, touch or overlap only slightly, and that functional can close a real gap."]}, "run_times": {"this_property": ["The learned potential PET-OMat, first guess at the structure, which DFT may not use (8 atoms): 8 s on 4 vCPUs (AMD EPYC).", "The learned potential PET-OMat, screening and relaxations of candidate slabs, 3 runs (at most 112 atoms): from 73 s (1 face) to 6.0 min (13 faces) on 16 vCPUs, summing to 9.8 min.", "r²SCAN+rVV10 relaxation in a fixed cell, 6 runs (cell with vacuum): from 64 s (24 atoms, 25 k-points, 7 steps) to 5.9 min (48 atoms, 18 k-points, 9 steps) on 16 vCPUs (AMD EPYC), summing to 20 min.", "r²SCAN+rVV10 single point, 10 runs: from 33 s (8 atoms, 891 k-points) to 3.7 min (48 atoms, 40 k-points, cell with vacuum) on 16 vCPUs (AMD EPYC), summing to 18 min.", "r²SCAN+rVV10 single point with band energies, 5 runs (cell with vacuum): from 91 s (24 atoms, 64 k-points, bands at 13 k-points) to 4.7 min (48 atoms, 36 k-points, bands at 14 k-points) on 16 vCPUs (AMD EPYC), summing to 15 min.", "Together these used 17 vCPU-hours.", "These runs were for 6 cuts of its faces together."]}}